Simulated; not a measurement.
{"formula": "KBiO2", "space_group": "C2/c", "property": "quasiparticle band gap", "method": {"name": "G₀W₀ from r²SCAN, without phonons or spin–orbit coupling, but for the values that name the coupling", "program": "dft", "known_error": "In our tests on nine simple compounds of Tl, Pb or Bi, G₀W₀ from r²SCAN was 0.3 eV too wide on average with spin–orbit coupling."}, "notes": ["For the gap with spin–orbit coupling, each band edge is moved as the coupling moves it in r²SCAN.", "Excitons absorb light below this gap: by some tens of meV in a covalent semiconductor, by up to several tenths of an eV in an oxide, and by 1 to 4 eV where molecular ions or separate groups, such as NO₂⁻ or VO₄³⁻, hold them.", "The DFT code gives the quasiparticle levels, and our own scripts extrapolate them in plane waves and k-points and interpolate them onto a denser mesh of k-points.", "Coordinates of k are in the reciprocal axes of the conventional cell."], "caution": "The crystal's structure or ground state is in some doubt; see the notes after the results.", "values": {"band_gap_eV": 3.44, "gap_type": "direct", "valence_top_at": "zone-boundary point k = (0, 1, 0)", "conduction_bottom_at": "zone-boundary point k = (0, 1, 0)", "least_direct_gap_eV": 3.44, "numerical_error_eV": 0.08, "quasiparticle_weight_at_valence_top": 0.77, "quasiparticle_weight_at_conduction_bottom": 0.82, "gap_between_the_same_states_in_r²SCAN_eV": 2.15, "gap_between_the_same_states_with_bare_exchange_eV": 8.7, "band_gap_with_spin_orbit_eV": 3.38, "least_direct_gap_with_spin_orbit_eV": 3.38}, "structure": {"cell": {"a": 7.855, "b": 7.963, "c": 6.602, "beta": 132.21}, "sites": [["K", "4e", 0, 0.1195, 0.25], ["Bi", "4e", 0, 0.6449, 0.25], ["O", "8f", 0.2167, 0.1854, 0.7768]], "relaxed_in": "r²SCAN", "starting_structure": "a measured one from the Crystallography Open Database"}, "ground_state": {"method": "r²SCAN", "program": "dft", "energy_above_hull_meV_per_atom": 0, "band_gap_eV": 2.15, "band_gap_with_spin_orbit_eV": 2.1, "magnetic_order": "none"}, "notes_on_the_results": {"notes": ["On 48 k-points, with the screening and the empty bands cut off at 100 eV, G₀W₀'s gap is an unconverged 2.98 eV. Extrapolating the mesh, from 24 and 48 points, changes that by 0.00 eV. Extrapolating the basis, by runs with harder PAW files and cutoffs of up to 260 eV on a coarser mesh, and by a remainder that is fitted to higher cutoffs in small cells, changes it by +0.45 eV. The numerical error is about ±0.08 eV, mostly from the basis.", "The remaining notes are on the crystal's structure and ground state.", "Its cell's c ends 11% longer than in the measured structure from which it began, which is beyond the usual error."]}, "run_times": {"this_property": ["G₀W₀@r²SCAN quasiparticle energies with their ground state, 5 runs (8 atoms): from 7 s (4 k-points, 383 bands, 100 eV screening cutoff) to 32 s (4 k-points, 1,500 bands, 260 eV screening cutoff) on 4 vCPUs (Intel Xeon), summing to 80 s.", "G₀W₀@r²SCAN quasiparticle energies with their ground state (8 atoms, 48 k-points, 383 bands, 100 eV screening cutoff): 10 s on 16 vCPUs (Intel Xeon).", "r²SCAN single point with band energies (8 atoms, 60 k-points, bands at 14 k-points): 7 s on 4 vCPUs (Intel Xeon 6975P-C).", "r²SCAN+SOC single point with band energies (8 atoms, 60 k-points, with a search for the band edges over many further k-points): 3 s on one H100 GPU.", "Together these used 8.5 vCPU-minutes and 3 s of an H100."]}}